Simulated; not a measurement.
{"formula": "Mg2CdZn2Te5", "space_group": "I-4m2", "property": "point defect", "of": {"defect": "Al on Mg's site"}, "method": {"name": "HSE06 supercell at one k-point, with the atoms held where r²SCAN+rVV10 left them after a search in PBEsol, and corrected for its size", "program": "VASP 6.6.1, with our DFT code for the band gap and the permittivities, and pydefect 0.10.1 for the correction", "known_error": "Twenty donors' levels were 0.13 eV from measured ones on average, but the eight deeper than 0.1 eV were 0.3 off and the worst 1.2."}, "notes": ["Charges from +1 to −1 were calculated, in a supercell of 50 atoms whose images lie 9.9 Å apart. There, at one mean-value k-point, away from Γ, VASP relaxed eight defect structures with PBEsol, and then, with r²SCAN+rVV10, the best at each charge that the defect held. A relaxation stops, often at its first step in the second functional, once it is predicted to gain under 4 meV more in the first or 8 meV in the second, and that gain is counted. One that runs out of steps may have up to 50 meV left. The size correction (after Kumagai and Oba) uses a static permittivity of 8.8 to 9.2 by axis.", "Only the nearest neighbours are listed, so longer bonds may be left out.", "The remaining notes are on the crystal's structure and ground state.", "The gap in r²SCAN+rVV10 is typically 20 to 30% too narrow, by our tests.", "With spin–orbit coupling a gap in r²SCAN+rVV10 is usually too narrow, so it needn't be nearer the real one than the gap without."], "caution": "Some of these results are doubtful; see the notes after them.", "structure": {"cell": {"a": 4.446, "c": 31.845}, "sites": [["Mg", "4e", 0, 0, 0.1979], ["Cd", "2a", 0, 0, 0], ["Zn", "4e", 0, 0, 0.4005], ["Te", "2c", 0, 0.5, 0.25], ["Te", "4f", 0, 0.5, 0.0538], ["Te", "4f", 0, 0.5, 0.6456]], "relaxed_in": "r²SCAN+rVV10", "starting_structure": "a calculated one, made by putting other elements into a structure from the Materials Project or the Crystallography Open Database and relaxing it with the learned potential PET-OMat"}, "values": {"host_band_gap_eV": 2.33, "stable_charges": [1, -1], "further_charges_may_be_stable": true, "transition_levels": [{"charges": "+1/-1", "above_valence_band_eV": 2.27, "below_conduction_band_eV": 0.05}]}, "ground_state": {"method": "r²SCAN+rVV10", "program": "our DFT code", "energy_above_hull_meV_per_atom": 15, "magnetic_order": "none"}, "notes_on_the_results": {"notes": ["VASP then ran HSE06 on three of the defect's structures and on the perfect cell, with the atoms held. Those are the states that were stable in r²SCAN or might become so, and the hybrid hasn't tested any other charge. The valence-band top is the perfect cell's highest level, moved by r²SCAN's step from its k-point to the true top, and the gap of 2.3 eV is HSE06's by our DFT code. These values leave out spin–orbit coupling, which narrows the ground state's gap by 0.26 eV.", "As the Fermi level rises through the gap, the defect's charge goes from +1 to −1. (+1/−1) lies 2.27 eV above the valence-band top and 0.05 eV below the conduction-band bottom. It takes more than one electron at once, but there the charge 0 lies 0.02 eV higher by a hydrogen-like estimate, so near that a negative U isn't shown.", "Counting from the valence-band top, the study from r²SCAN+rVV10's energies, in the same gap, has (+1/−1) at 2.23 eV.", "At a charge of +1, it has 4 Te at 2.65 Å, where Mg had 4 Te at 2.78 Å. At a charge of −1, it has 3 Te at 2.77 to 2.82 Å and 3 Mg at 3.07 to 3.10 Å, where Mg had 4 Te at 2.78 Å, and lies 1.9 Å off the site.", "The level (+1/−1) lies so near the conduction-band bottom that the charge −1 may not be stable."]}, "run_times": {"this_property": ["Our DFT code, r²SCAN single point, 2 runs (10 atoms): 8 s (25 k-points) and 16 s (144 k-points) on 4 vCPUs (AMD EPYC).", "Our DFT code, r²SCAN single point with band energies, 5 runs (10 atoms): from 8 s (25 k-points, bands at 6 k-points) to 22 s (25 k-points, bands at 49 k-points) on 4 vCPUs (AMD EPYC), summing to 61 s.", "Our DFT code, HSE06 single point with band energies (10 atoms, 25 k-points, bands at 1 k-point): 42 s on 16 vCPUs (AMD EPYC).", "Our DFT code, r²SCAN DFPT Γ-point phonons, permittivity and Born charges with their ground state (10 atoms, 49 k-points, 200-point k-mesh for the density and further k-points of its own for the field's response): 72 s on 16 vCPUs (AMD EPYC).", "pydefect, finite-size charge corrections, 13 runs: 2 to 4 s each on 4 vCPUs (AMD EPYC), summing to 30 s.", "Its runs, timed or not, include those on the perfect crystal, and the semilocal search for the defect's structures."]}}